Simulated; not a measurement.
{"formula": "Mn4Pd5In", "space_group": "Pmmm", "property": "magnetocrystalline anisotropy and orbital moments", "method": {"name": "r²SCAN with spin–orbit coupling, in the projected form, by second variation, summed by tetrahedra", "program": "dft", "known_error": "On 20 ferromagnetic metals in our tests, given their measured structures and orders, it had the measured easy direction for 16 and the anisotropy constant within a factor of two for 10, but another order can reverse its sign. r²SCAN has no unique form for spins that can tilt. On 60 random magnets with small cells, in the DFT code but with smearing, older PAW data and coarser k-meshes, the spin–orbit part in its multicollinear form, which we trust less, differed from the projected form's by a median of 21%, and had the other sign for 6. In the projected form, second variation came within 10% of self-consistent runs for 56 of the 58 of those that had both."}, "notes": ["The remaining notes are on the crystal's structure and ground state.", "r²SCAN can give a metal moments that are too large, or that the real one lacks, and can choose the wrong order.", "r²SCAN's large moments on Mn made several metals' volumes over 5% too large in our tests."], "values": {"anisotropy_constant_MJ_per_m3": 0.21, "anisotropy_energy_meV_per_magnetic_atom": 0.049, "easy_axis": "c", "hard_axis": "b", "direction_is_clear_of_the_k_point_error": true, "orbital_moments_μB": {"spins along c": {"Mn1": 0.009, "Mn2": 0.011}, "spins along a": {"Mn1": 0.011, "Mn2": 0.011}}}, "structure": {"cell": {"a": 2.904, "b": 3.605, "c": 14.612}, "sites": [["Mn", "2q", 0, 0, 0.0975], ["Mn", "2q", 0, 0, 0.2914], ["Pd", "1f", 0.5, 0.5, 0], ["Pd", "2t", 0.5, 0.5, 0.1943], ["Pd", "2t", 0.5, 0.5, 0.3899], ["In", "1c", 0, 0, 0.5]], "relaxed_in": "r²SCAN", "starting_structure": "a calculated one from the Alexandria database"}, "ground_state": {"method": "r²SCAN", "program": "dft", "energy_above_hull_meV_per_atom": 16, "magnetic_order": "antiferromagnetic"}, "notes_on_the_results": {"notes": ["In the calculated order, spins are opposed in all of the Mn1–Mn2 pairs at 2.83 Å and in all of the Mn1–Mn1 pairs at 2.85 Å. An element's sites are numbered as they come in the structure. The real crystal's pattern can be another.", "Spin–orbit coupling is added to the collinear state by second variation. In r²SCAN the spin moments within atomic spheres are Mn1 ±4.15, Mn2 ±4.15 μB.", "The easiest direction is c. Spins along a cost 0.049 meV per magnetic atom more, and along b, the hardest, 0.086. The barrier between the first two is K = 0.206 MJ/m³, to within about 0.014 from the k-points and how they are summed.", "In meV per magnetic atom, the energy along a less that along c is made of +0.0308 from spin–orbit coupling in second variation with smearing, −0.0019 from removing the smearing and +0.0203 from the dipolar fields between the atoms (without a sample's shape). Half the change in each element's spin–orbit energy is Mn −0.0078, Pd +0.0378, In +0.0004. That splits what two elements cause together equally between them, and would add up to the first part if second order were exact.", "Orbital moments are means over a site's atoms, projected on orthogonalised (Löwdin) atomic orbitals, in second variation, and positive where parallel to the atom's spin.", "The dipolar part is summed over the spin density of the run without spin–orbit coupling. It leaves out each atom's field on itself, taking an atom to be all the points that lie nearest to it.", "In its projected form, r²SCAN sees the spin density only along the direction that is being tested, so a tilt of the spins away from that direction has no exchange field.", "The finest k-mesh has 960 points. The directions' energies are summed on it by tetrahedra, which have no smearing but converge more slowly with the k-mesh. The density, the spin and orbital moments and the elements' shares have a Gaussian smearing of 0.1 eV. The PAW data and the cutoff, of 528 eV, are the defaults of the DFT code.", "The anisotropy is for 0 K, and includes the dipolar energy. We haven't tested the orbital moments against measurements. The anisotropy belongs to the distorted crystal, and can be quite different in space group P4/mmm, with which the relaxation began.", "The remaining notes are on the crystal's structure and ground state.", "The crystal's relaxation began in space group P4/mmm with 10 atoms in the primitive cell, and didn't keep that symmetry."]}, "run_times": {"this_property": ["r²SCAN single point (20 atoms, 120 k-points, spin-polarised): 55 s on 8 vCPUs (Intel Xeon).", "NumPy and SciPy, dipolar sum over the spin density: 17 s on 8 vCPUs (Intel Xeon).", "r²SCAN single point with force-theorem magnetic anisotropy, continued from the converged state (20 atoms, 120 k-points, 960-point k-mesh for the non-self-consistent bands, spin-polarised): 14 min on 8 vCPUs (Intel Xeon).", "Together these used 2.1 vCPU-hours."]}}